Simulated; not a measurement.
{"formula": "YbCr2Al20", "space_group": "Fd-3m", "property": "electric field gradients and quadrupole couplings", "method": {"name": "r²SCAN", "program": "dft", "known_error": "In our tests on 74 crystals, none a known magnet or with a U, 83 quadrupole couplings lay typically 10% from the measured ones, but small ones can be far off, and in four salts with nearly degenerate d orbitals Fe's Mössbauer splittings were mostly 1.6 to 3 times too large."}, "notes": ["The gradients are for atoms at rest. Vzz is the tensor's principal value of largest size. A coupling is the size of eQVzz/h, for the isotope's tabulated quadrupole moment Q (Stone, IAEA, INDC(NDS)-0833, 2021). A site's number counts its element's sites in the structure's order.", "Spin–orbit coupling is left out, which can move the gradients at and beside Yb. In our tests it moved some heavy elements' by next to nothing, and Bi's in Bi₂Se₃ by over half.", "The gradients are those of the magnetic state, whose order, uneven filling of the orbitals or slight distortion can give a site a gradient or an asymmetry that the structure's symmetry forbids. Where it makes a site's atoms differ, the largest is given. An NQR line leaves out the hyperfine field of that order, which would split it.", "The remaining notes are on the crystal's structure and ground state.", "r²SCAN binds trivalent Yb too weakly, by about 0.6 eV for each Yb atom beyond its usual error, and divalent YbCl₂ by 0.4, in our tests against measurement. It also puts Yb's filled 4f levels too high, which narrows the gap of a compound of divalent Yb or closes it.", "r²SCAN can give a metal moments that are too large, or that the real one lacks, and can choose the wrong order."], "caution": "Some of these results are doubtful; see the notes after them.", "structure": {"origin_choice": 2, "cell": {"a": 14.33}, "sites": [["Yb", "8a", 0.125, 0.125, 0.125], ["Cr", "16d", 0.5, 0.5, 0.5], ["Al", "16c", 0, 0, 0], ["Al", "48f", 0.4882, 0.125, 0.125], ["Al", "96g", 0.0587, 0.0587, 0.3257]], "relaxed_in": "r²SCAN", "starting_structure": "a measured one from the Crystallography Open Database"}, "values": {"sites": {"Yb": {"Vzz_1e21_V_per_m2": 0.0}, "Cr": {"Vzz_1e21_V_per_m2": -2.03, "asymmetry": 0.0, "isotope": "53Cr", "quadrupole_coupling_size_MHz": 7.35, "highest_NQR_line_MHz": 3.67}, "Al1": {"Vzz_1e21_V_per_m2": -1.27, "asymmetry": 0.0, "Vzz_axis": "along ⟨111⟩ (towards a neighbouring Yb)", "isotope": "27Al", "quadrupole_coupling_size_MHz": 4.49, "highest_NQR_line_MHz": 1.35}, "Al2": {"Vzz_1e21_V_per_m2": -3.08, "asymmetry": 0.17, "Vzz_axis": "along ⟨110⟩ (towards a neighbouring Cr)", "isotope": "27Al", "quadrupole_coupling_size_MHz": 10.9, "highest_NQR_line_MHz": 3.26}, "Al3": {"Vzz_1e21_V_per_m2": 1.42, "asymmetry": 0.26, "Vzz_axis": "along ⟨110⟩", "isotope": "27Al", "quadrupole_coupling_size_MHz": 5.04, "highest_NQR_line_MHz": 1.49}}}, "ground_state": {"method": "r²SCAN", "program": "dft", "energy_above_hull_meV_per_atom": 0, "magnetic_order": "ferromagnetic"}, "notes_on_the_results": {"notes": ["By Löwdin's projections, Al1's p orbital along the axis of Vzz holds 0.69 electrons, and the two across it 0.58 each on average; Al2's p orbital along the axis of Vzz holds 0.81 electrons, and the two across it 0.67 each on average; Al3's p orbital along the axis of Vzz holds 0.67 electrons, and the two across it 0.73 each on average. These counts move charge from anions to cations, so they compare only between sites with like neighbours, and to about 0.03 electron. In our tests an imbalance of under 0.2 electron followed the gradient poorly.", "At Cr, a coarser mesh of k-points may change the gradient by up to a quarter, or by 0.04 × 10²¹ V/m² where it is small."]}, "run_times": {"this_property": ["r²SCAN single point with electric field gradients, 2 runs (46 atoms, spin-polarised): 37 s (5×5×5 k-mesh) and 52 s (4×4×4 k-mesh) on 16 vCPUs (AMD EPYC).", "r²SCAN single point (46 atoms, 5×5×5 k-mesh, spin-polarised): 47 s on 16 vCPUs (AMD EPYC).", "Together these used 36 vCPU-minutes."]}}